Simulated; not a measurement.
{"series": "Interstitial H at the dislocations of GaP", "what_changes": "the dislocation", "about": "These values are gathered from the members' own records, and the series may have further members that aren't given here. A pair of members is compared in the methods that have both. The methods disagree on it if two put it in opposite orders, each by more than any stated margin, and it's otherwise too close to tell if one is within that margin. Signs are counted likewise. A percentage is null where the mean size is within the margin. Agreement between methods doesn't show that they're right.", "quantities": [{"quantity": "the binding energy at the best place found, with the Fermi level at mid-gap unless a note says otherwise, in eV (positive for attraction)", "methods_and_checks": ["Plane-wave PAW DFT, on periodic arrays of dislocations 1 to 4 nm apart. r²SCAN relaxed the structures, and the other methods are single points. This kind of calculation missed its small check against measurements. In Si, r²SCAN binds neutral O 44% and neutral B 90% more strongly than measured, and neutral Au 53% more weakly, though measurements average over sites. A weaker check of sites, mostly against images of nitride alloys, passed with 9 of 10: in eight cases in GaN, AlN and diamond (four from one experiment) r²SCAN puts the solute on the observed side of the core, as its size alone would, and in GaN it picks the dislocation that gathers more Al, but not the one that gathers more Mg. Binding energies in other hosts, and the charge levels, are unchecked."], "members": [{"member": "90° Shockley partial (Ga core; double period)", "note": "Its charge is +1 at the core and +1 in the perfect crystal. Its record lists doubts.", "r²SCAN": 1.63, "HSE06": 1.64, "dielectric-dependent r²SCAN hybrid": 1.68}, {"member": "90° Shockley partial (P core; double period)", "note": "Its charge is −1 at the core and +1 in the perfect crystal. In r²SCAN the clean cell would itself take up charge at that Fermi level, so the neutral line isn't the true reference there. Its record lists other doubts.", "r²SCAN": 1.79, "HSE06": 1.6, "dielectric-dependent r²SCAN hybrid": 1.76}, {"member": "30° Shockley partial (Ga core)", "note": "Its charge is +1 at the core and +1 in the perfect crystal. Its record lists doubts.", "r²SCAN": 1.65, "HSE06": 1.65, "dielectric-dependent r²SCAN hybrid": 1.69}, {"member": "30° Shockley partial (P core)", "note": "Its charge is −1 at the core and +1 in the perfect crystal. Its record lists doubts.", "r²SCAN": 1.96, "HSE06": 1.74, "dielectric-dependent r²SCAN hybrid": 1.93}, {"member": "perfect 60° dislocation (Ga core)", "note": "Its charge is −1 at the core and +1 in the perfect crystal. Its record lists doubts.", "r²SCAN": 1.72, "HSE06": 1.49, "dielectric-dependent r²SCAN hybrid": 1.66}, {"member": "perfect 60° dislocation (P core)", "note": "Its charge is +1 at the core and +1 in the perfect crystal. Its record lists doubts.", "r²SCAN": 1.72, "HSE06": 1.78, "dielectric-dependent r²SCAN hybrid": 1.78}, {"member": "Lomer edge dislocation (Ga core)", "note": "Its charge is +1 at the core and +1 in the perfect crystal. Its record lists doubts.", "r²SCAN": 1.68, "HSE06": 1.7, "dielectric-dependent r²SCAN hybrid": 1.74}, {"member": "Lomer edge dislocation (P core)", "note": "Its charge is −1 at the core and +1 in the perfect crystal. Its record lists doubts.", "r²SCAN": 1.3, "HSE06": 1.11, "dielectric-dependent r²SCAN hybrid": 1.26}, {"member": "perfect screw dislocation (glide set)", "note": "Its charge is +1 at the core and +1 in the perfect crystal.", "r²SCAN": 1.46, "HSE06": 1.48, "dielectric-dependent r²SCAN hybrid": 1.51}], "agreement": {"margin": 0.03, "all methods": {"on_each_member's_sign": {"agree": 9, "disagree": 0}, "on_each_pair's_order": {"agree": 24, "disagree": 8, "too_close_to_tell": 4}}, "HSE06 against r²SCAN": {"on_each_member's_sign": {"agree": 9, "disagree": 0}, "on_each_pair's_order": {"agree": 24, "disagree": 8, "too_close_to_tell": 4}, "mean_difference": -0.08, "mean_absolute_difference_as_percent_of_the_mean_size": 6.3, "mean_absolute_difference_in_changes_between_members_as_percent_of_their_mean_size": 64.4}, "dielectric-dependent r²SCAN hybrid against r²SCAN": {"on_each_member's_sign": {"agree": 9, "disagree": 0}, "on_each_pair's_order": {"agree": 28, "disagree": 1, "too_close_to_tell": 7}, "mean_difference": 0.0111, "mean_absolute_difference_as_percent_of_the_mean_size": 2.8, "mean_absolute_difference_in_changes_between_members_as_percent_of_their_mean_size": 26.3}}}]}